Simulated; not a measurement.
{"material": "amorphous Hf₉₀Al₅Si₅ oxynitride with 50% N", "nominal_atomic_percent": {"Al": 1.94, "Hf": 34.88, "N": 30.62, "O": 30.62, "Si": 1.94}, "how_its_cells_were_made": "The learned potential PET-MAD-S 1.6 cooled 6 melts of about 98 atoms (starting temperature 4400 to 4500 K) at 97 to 300 K/ps, with its pressure corrected to DFT's, to 45% of their starting temperature, and then to 300 K in a few ps. VASP, in r²SCAN+rVV10 without spin, then relaxed each glass's atoms and volume at 0 K. Springs kept the hot anions from pairing. So fast a quench leaves more disorder than a real glass has, and the composition may really crystallise or unmix.", "cell": "Number 2 of 6. One cell's values scatter about the glass's.", "atoms_in_the_cell": {"Al": 2, "Hf": 34, "N": 30, "O": 30, "Si": 2}, "structure": {"method": "A learned potential's quench, last relaxed in r²SCAN+rVV10 by our DFT code.", "cubic_cell_side_angstrom": 10.738, "positions_angstrom": {"Al": [[6.23, 9.3, 3.91], [1.75, 6.56, 2.65]], "Hf": [[6.72, 3.66, 9.97], [0.94, 7.28, 10.53], [9.6, 9.8, 4.43], [5.02, 0.96, 7.69], [7.53, 1.28, 5.44], [8.75, 9.08, 1.43], [7.73, 6.46, 4.35], [5.83, 5.75, 7.63], [4.28, 4.18, 2.53], [0.82, 4.84, 8.29], [2.31, 10.39, 10.0], [8.05, 1.88, 2.37], [2.5, 4.57, 5.49], [9.59, 4.56, 0.81], [1.8, 1.85, 7.72], [4.8, 0.79, 1.22], [10.63, 6.95, 5.82], [1.75, 2.5, 1.91], [7.41, 0.34, 10.0], [2.21, 9.92, 5.39], [5.8, 3.89, 5.16], [10.21, 1.49, 10.31], [4.65, 1.2, 4.26], [5.51, 8.58, 9.76], [6.42, 6.31, 1.54], [3.99, 8.63, 1.86], [10.19, 10.14, 7.52], [8.77, 6.8, 9.16], [10.56, 2.29, 5.14], [3.9, 5.4, 10.33], [4.44, 7.1, 4.83], [7.25, 8.95, 6.91], [8.84, 4.48, 6.7], [2.7, 7.49, 7.8]], "N": [[7.12, 9.13, 0.09], [1.41, 0.41, 1.06], [6.48, 2.25, 3.75], [3.29, 1.01, 8.84], [5.89, 2.29, 6.35], [4.16, 9.83, 0.15], [0.39, 8.97, 5.94], [8.92, 0.42, 0.83], [2.5, 9.84, 3.4], [3.41, 5.97, 3.2], [4.39, 5.45, 6.03], [8.58, 10.4, 6.25], [6.07, 10.03, 8.27], [0.24, 5.62, 2.01], [9.48, 5.27, 4.67], [0.99, 3.43, 3.71], [1.92, 8.09, 1.48], [0.78, 0.85, 6.15], [3.33, 8.34, 6.0], [9.21, 1.19, 3.97], [1.63, 8.63, 9.13], [6.33, 7.87, 5.35], [7.12, 5.2, 5.95], [5.1, 4.5, 9.02], [10.48, 9.34, 2.64], [2.17, 5.97, 9.42], [3.73, 2.06, 2.39], [5.13, 10.4, 2.77], [4.81, 7.09, 0.48], [9.9, 6.08, 7.54]], "O": [[0.67, 0.42, 8.94], [7.7, 4.76, 8.45], [9.75, 7.93, 10.67], [6.55, 1.65, 0.81], [5.58, 4.43, 0.93], [8.68, 2.99, 10.35], [6.22, 1.87, 9.11], [8.64, 3.73, 2.34], [8.05, 7.1, 2.4], [8.96, 0.65, 8.82], [6.92, 7.35, 8.39], [5.49, 7.85, 2.99], [9.04, 8.59, 8.09], [6.09, 5.26, 3.36], [1.12, 6.09, 4.34], [0.2, 2.99, 0.78], [7.81, 5.63, 0.13], [3.55, 0.73, 5.99], [7.86, 9.61, 3.27], [1.67, 6.1, 6.76], [8.87, 2.53, 6.34], [10.39, 5.56, 9.93], [8.95, 7.88, 5.1], [0.32, 3.9, 6.36], [2.88, 4.12, 1.01], [3.9, 3.34, 4.49], [2.63, 3.6, 7.22], [6.04, 10.54, 5.25], [0.56, 2.95, 8.9], [4.49, 7.16, 8.51]], "Si": [[0.03, 4.94, 3.58], [1.3, 9.72, 2.18]]}}, "density": {"method": "The volume that VASP's r²SCAN+rVV10 gave after the learned potential's quench.", "known_error": "It was 4% from the measured density (root mean square) in 45 oxide glasses and dense films.", "g_per_cm3": 9.5}, "thermal_conductivity": {"method": "Calculated by the harmonic theory of Allen and Feldman, in r²SCAN+rVV10 without spin, by our plane-wave PAW DFT code. That relaxed the cell's atoms again at its volume, to 0.003 eV/Å, and found its force constants by perturbation theory, at 500 eV and Γ. They were interpolated to 4×4×4 wavevectors, with the long-ranged forces of the Born charges. A mode's diffusivity sums its couplings to the others by the heat flux, and we gave that sum's delta function a Gaussian's standard deviation of 1.2 meV, which is four spacings of the lower half of the modes. The modes have Bose–Einstein statistics, and the structure is frozen at every temperature. Anharmonicity, the long free paths of sound waves, any electrons' heat and a film's interfaces are left out.", "known_error": "It usually reads low, and it failed its check on films. For about 55 bulk oxide glasses at room temperature, it gave a median 0.8 of the measured value, and 0.65 to 1.1 for eight in ten. About a quarter of those were measured as diffusivities, which we multiplied by our own heat capacities. For 19 oxide and nitride films the median was 0.8 too, but that range was 0.5 to 1.6, and it predicted the changes between one laboratory's films no better than assuming none. In–Zn and In–Ga–Zn oxides read 0.45 to 0.75, and no oxide of Hf or Zr could be checked. Other temperatures are nearly unchecked, and the cold values can be much lower still, as Si₃N₄'s was at 100 K.", "at_300_k_w_per_m_k": 0.785, "along_x_y_and_z_at_300_k_w_per_m_k": [0.802, 0.732, 0.819], "by_temperature_w_per_m_k": {"100 K": 0.402, "150 K": 0.535, "200 K": 0.642, "250 K": 0.724, "300 K": 0.785, "400 K": 0.864, "500 K": 0.909, "600 K": 0.936}}, "dielectric_response": {"method": "Perturbation theory in r²SCAN+rVV10 by our DFT code, on a shifted 2×2×2 mesh, with the ions' part from the harmonic modes at Γ. One soft mode can dominate that part in a cell.", "known_error": "These weren't themselves checked against measurements. In 356 oxide cells both constants were a median 2% above those of a method in VASP, whose static constant erred by about 25% against measured oxides. That one was 1.6 to 1.8 times too high for five of nine films with much La or Zr, and only 0.4 to 0.6 of the four highest measured constants, those of Nb₂O₅, SrTa₂O₆, LaLuO₃ and a bismuth borate.", "electronic_dielectric_constant": 5.74, "static_dielectric_constant": 23.7, "mean_born_charges_e": {"Al": 2.99, "Hf": 4.81, "N": -3.19, "O": -2.68, "Si": 3.35}}, "notes_on_the_results": {"remarks": ["1 of the 6 melts showed Bragg peaks at first, and ended amorphous only when cooled again, faster."]}, "run_times": ["r²SCAN+rVV10 relaxation, perturbation theory with a field and Allen–Feldman sums in our DFT code (98 atoms): 911 s on 16 vCPUs (AMD EPYC)."]}